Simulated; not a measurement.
{"formula": "YbAlO3", "space_group": "Pnma", "property": "lattice thermal conductivity", "of": {"temperature_K": 300}, "method": {"name": "the phonons' Boltzmann equation with three-phonon, four-phonon and isotope scattering but none by spins, and wave-like tunnelling between branches, on forces from r²SCAN", "program": "The DFT code, phono3py 4.13 and FourPhonon 1.3, with our own scripts for the force constants", "known_error": "In our test of r²SCAN near 300 K on 44 crystals that are bonded in three dimensions, it lay typically 13% above single crystals' measured values and 50% above polycrystals', and one in ten was off by a factor of 2. None of those was a metal or a magnet, or held hydrogen."}, "notes": ["The conductivity is a mean over directions, for the perfect lattice as it is at 0 K, whether or not that survives to this temperature.", "The force constants were fitted to the forces in 70 randomly displaced supercells, with Born charges found by perturbation theory with PBEsol+U, on the crystal as relaxed in that, with a U of 5.4 eV on Yb.", "The forces are those of the ferromagnetic state that was calculated, at 0 K. Heat that the spins carry is left out, and so is their scattering of phonons. That scattering would lower the lattice's part, above all where the spins are disordered. In our test at 300 K, MnF₂, MnO and MnTe, and NiO and Fe₂O₃ with a U, came out at 0.7 to 1.4 times their measured conductivities, but Cr₂O₃ at 3.4 times.", "The strongest bonds set the cubic forces' share, which says little of a loosely held atom.", "The carriers' medians are weighted by the heat that each mode carries, and that of the free path needn't be the product of the other two. These medians follow whichever modes still carry the heat, so more scattering can raise them.", "Branches are counted from the lowest at each wavevector.", "The phonons' mesh has 315 wavevectors, and a listed mode's share of the heat is that of all its equivalent wavevectors together. The modes nearest Γ also stand for the longer waves that the mesh misses, so their shares, and those of the lowest frequencies, depend on the mesh.", "Tunnelling between branches is in the conductivity, and is left out of the shares of the heat and of the medians.", "The crystal is taken as perfectly ordered, and any mixing of its elements on one kind of site, as in a solid solution, would usually lower the conductivity, and greatly if their masses differ widely.", "The heat capacity and the diffusivity too are the vibrations' alone.", "Wavevectors q are in the reciprocal axes of the conventional cell.", "The values leave out spin–orbit coupling.", "The remaining notes are on the crystal's structure and ground state.", "r²SCAN binds trivalent Yb too weakly, by about 0.6 eV for each Yb atom beyond its usual error, and divalent YbCl₂ by 0.4, in our tests against measurement. It also puts Yb's filled 4f levels too high, which narrows the gap of a compound of divalent Yb or closes it.", "Beside the open 4f shell of trivalent Ce, Eu or Yb, the gap in r²SCAN usually opens at the 4f levels, and was 4 to 8 times too narrow in our tests on five oxides.", "With spin–orbit coupling a gap in r²SCAN is usually too narrow, so it needn't be nearer the real one than the gap without.", "r²SCAN can choose the wrong magnetic order, or give one to a crystal that really has none."], "caution": "Some of these results are doubtful; see the notes after them.", "structure": {"cell": {"a": 5.31, "b": 7.311, "c": 5.131}, "sites": [["Yb", "4c", 0.0567, 0.25, 0.4901], ["Al", "4a", 0, 0, 0], ["O", "4c", 0.474, 0.25, 0.5894], ["O", "8d", 0.1991, 0.5457, 0.6988]], "relaxed_in": "r²SCAN", "starting_structure": "a calculated one from the Materials Project"}, "values": {"conductivity_W_per_m_K": 10, "conductivity_by_axis_W_per_m_K": {"a": 9.4, "b": 11, "c": 10}, "isotopically_pure_conductivity_W_per_m_K": 10, "conductivity_in_100_nm_grains_W_per_m_K": 5.9, "conductivity_by_axis_within_one_100_nm_grain_W_per_m_K": {"a": 5.5, "b": 6.3, "c": 5.9}, "frequency_below_which_heat_is_carried_in_100_nm_grains_cm-1": {"50%": 84, "90%": 412}, "percent_of_heat_by_the_lowest_three_branches_in_100_nm_grains": 63, "lattice_thermal_diffusivity_mm2_per_s": 3.4, "isochoric_heat_capacity_MJ_per_m3_K": 3.03, "heat_carriers": {"median_free_path_nm": 83, "median_speed_km_per_s": 3.2, "median_lifetime_ps": 25, "percent_of_heat_capacity_that_carries_half_the_heat": 0.52}, "frequency_below_which_heat_is_carried_cm-1": {"50%": 71, "90%": 304}, "percent_of_heat_by_frequency_cm-1": {"0 to 50": 31, "50 to 100": 48, "100 to 150": 6, "150 to 200": 0, "200 to 250": 1, "250 to 300": 3, "300 to 350": 3, "350 to 400": 2, "400 to 450": 1, "over 450": 5}, "percent_of_heat_by_branch": {"1": 21, "2": 31, "3": 26, "4": 2, "5": 1, "6": 1, "7 to 60": 18}, "modes_that_carry_the_most_heat": [{"branch": 3, "at": "q = (0, 0, 1/9)", "equivalent_wavevectors": 2, "frequency_cm-1": 48, "speed_km_per_s": 6.3, "lifetime_ps": 69, "percent_of_heat": 5.3}, {"branch": 3, "at": "q = (0, 1/5, 1/9)", "equivalent_wavevectors": 4, "frequency_cm-1": 76, "speed_km_per_s": 5.6, "lifetime_ps": 28, "percent_of_heat": 3.8}, {"branch": 2, "at": "q = (1/7, 0, 0)", "equivalent_wavevectors": 2, "frequency_cm-1": 40, "speed_km_per_s": 4.2, "lifetime_ps": 69, "percent_of_heat": 3.3}, {"branch": 3, "at": "q = (1/7, 1/5, 0)", "equivalent_wavevectors": 4, "frequency_cm-1": 84, "speed_km_per_s": 5.2, "lifetime_ps": 26, "percent_of_heat": 3.1}, {"branch": 2, "at": "q = (1/7, 0, 1/9)", "equivalent_wavevectors": 4, "frequency_cm-1": 49, "speed_km_per_s": 3.9, "lifetime_ps": 48, "percent_of_heat": 3.1}, {"branch": 3, "at": "q = (1/7, 1/5, 1/9)", "equivalent_wavevectors": 8, "frequency_cm-1": 93, "speed_km_per_s": 4.6, "lifetime_ps": 18, "percent_of_heat": 2.9}, {"branch": 2, "at": "q = (0, 1/5, 0)", "equivalent_wavevectors": 2, "frequency_cm-1": 41, "speed_km_per_s": 4.2, "lifetime_ps": 57, "percent_of_heat": 2.8}, {"branch": 3, "at": "q = (0, 1/5, 0)", "equivalent_wavevectors": 2, "frequency_cm-1": 58, "speed_km_per_s": 5.9, "lifetime_ps": 29, "percent_of_heat": 2.8}], "heat_capacity_weighted_anharmonic_linewidth_percent_of_frequency": 1.5, "cubic_forces_at_classical_thermal_displacements_percent_of_harmonic": 12, "four_phonon_percent_of_heat_carrying_phonons_scattering": 5, "tunnelling_percent_of_conductivity": 5}, "ground_state": {"method": "r²SCAN", "program": "dft", "energy_above_hull_meV_per_atom": 23, "magnetic_order": "ferromagnetic", "kind_of_order_is_decided_in_this_method": false}, "notes_on_the_results": {"notes": ["The conductivity would be 5% higher without four-phonon scattering, and unchanged in the relaxation-time approximation.", "Our own correction for the longest sound waves, which phono3py's mesh samples poorly, gives 18% of the conductivity.", "The grains' walls are taken to scatter every phonon. The conductivity in grains includes 0.53 W/(m K) of tunnelling, which was calculated again with the walls' scattering added to the modes' widths. The values by axis within one grain include tunnelling.", "Tunnelling isn't calculated again for the mean values without four-phonon scattering and with one isotope of each element, but is held at 0.53 W/(m K).", "By the fitted force constants, the lowest optical mode at Γ is 101 cm⁻¹, moving the atoms mostly along b, with 96% of its kinetic energy on Yb; and the lowest mode of the waves that double the cell, at q = (1/2, 0, 1/2), is 78 cm⁻¹, with 91% of its kinetic energy on Yb. A mode can be low because its atoms are heavy, so these shares needn't show which atom is held most loosely.", "The fitted force constants give no imaginary phonon.", "Its harmonic spectrum, by frozen waves, isn't settled, since shifts of the atoms by about 0.003 Å changed the energy or the moments by more than harmonic forces allow. So its stability isn't known, and the same may have spoilt the numbers here.", "The remaining notes are on the crystal's structure and ground state.", "Learned potentials relaxed some other structures of this formula and put them higher, and DFT didn't calculate them, so one may still be lower.", "The magnetic order is undecided, since the lowest states are too close to rank with confidence.", "The gap depends on the order: in r²SCAN and on the same k-points, another state, with opposed spins and no net moment, has a gap that is 0.05 eV wider."]}, "run_times": {"this_property": ["Drawing of randomly displaced supercells: 2 s on 4 vCPUs (AMD EPYC).", "r²SCAN single point, 74 runs (spin-polarised): from 31 s (60 atoms, 12 k-points) to 3.1 min (100 atoms, 18 k-points) on 16 vCPUs, summing to 87 min.", "PBEsol+U single point, 5 runs (20 atoms, spin-polarised): from 8 s (24 k-points, light settings) to 65 s (200 k-points) on 4 vCPUs (AMD EPYC), summing to 2.2 min.", "PBEsol+U search for the lowest filling of the orbitals, 2 runs (20 atoms, 18 k-points, spin-polarised, light settings): 19 s to 3.6 min each on 4 vCPUs (AMD EPYC).", "PBEsol+U relaxation (20 atoms, 54 k-points, spin-polarised, 7 steps): 57 s on 16 vCPUs (AMD EPYC).", "PBEsol+U single point with band energies, 2 runs (20 atoms, 200 k-points, spin-polarised): 20 s (bands at 24 k-points) and 22 s (bands at 81 k-points) on 16 vCPUs (AMD EPYC).", "PBEsol+U DFPT permittivity and Born charges with their ground state (20 atoms, 72 k-points, 288-point k-mesh for the field's response in a reduced basis, spin-polarised): 3.7 min on 16 vCPUs (AMD EPYC).", "phono3py and FourPhonon, phonon Boltzmann transport with three-phonon scattering and randomly sampled four-phonon processes, after a fit of force constants to given forces (20 atoms, 315 three-phonon q-points): 6.1 min on 16 vCPUs (AMD EPYC).", "Together these used 27 vCPU-hours."]}}